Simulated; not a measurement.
{"formula": "Na3Ga2RhO6", "space_group": "C2/m", "property": "relaxed structure and formation energy", "method": {"name": "r²SCAN", "program": "dft", "known_error": "On oxides and halides in our tests, it missed measured formation enthalpies by 0.07 eV per atom and volumes by 1% on average. Its competing phases and elements may have used any of our builds. Put on one zero, their energies agreed within 0.13 meV per atom in nine of ten, but about one magnetic run in fifty ended in another state."}, "notes": ["A learned potential took the relaxation's first steps, and DFT finished it. No distortion of lower symmetry was looked for, except any that an order of spins or orbitals brings, so the crystal may be unstable against one.", "The hull is built from a list of measured and predicted phases of these elements, in the same method. Most of those were relaxed by a learned potential and then loosely by DFT, which in a few left the potential's cell as it was.", "In our tests the cohesive energies of 22 transition metals missed by 0.4 eV per atom on average, and a compound carries its elements' errors in proportion.", "A label such as Na1 counts that element's sites, in the structure's order.", "The formation energy is relative to bcc Na, α-Ga, fcc Rh and O₂ molecules.", "Our list of phases has no other structure of this formula, so none was compared.", "In our tests on compounds of Rh, Ir, Pd, Pt or Au with oxygen or a halogen, the gap in r²SCAN was typically 30 to 50% narrower than HSE06's, which may itself be too wide."], "structure": {"cell": {"a": 5.229, "b": 9.055, "c": 5.543, "beta": 108.31}, "sites": [["Na", "2a", 0, 0, 0], ["Na", "4g", 0, 0.3366, 0], ["Ga", "4h", 0, 0.1669, 0.5], ["Rh", "2d", 0, 0.5, 0.5], ["O", "4i", 0.2254, 0, 0.6992], ["O", "8j", 0.237, 0.3296, 0.6998]], "relaxed_in": "r²SCAN", "before_relaxation": {"source": "a calculated one from the Alexandria database", "space_group": "C2/m", "cell": {"a": 5.316, "b": 9.205, "c": 5.629, "beta": 108.34}, "sites": [["Na", "2a", 0, 0, 0], ["Na", "4g", 0, 0.3367, 0], ["Ga", "4h", 0, 0.1669, 0.5], ["Rh", "2d", 0, 0.5, 0.5], ["O", "4i", 0.2263, 0, 0.6986], ["O", "8j", 0.2363, 0.3301, 0.6991]]}}, "values": {"formation_energy_eV_per_atom": -1.826, "energy_above_hull_meV_per_atom": 0, "cohesive_energy_eV_per_atom": 4.44, "band_gap_eV": 2.71, "gap_is_direct": false, "least_direct_gap_eV": 2.74, "density_g_per_cm3": 5.43, "volume_Å3_per_atom": 10.38, "magnetic_order": "none", "dimensions_of_bonding": 3, "is_polar": false, "nearest_neighbours_Å": {"Ga–O": 2.02, "Rh–O": 2.07, "Na–O": 2.32}, "neighbours": {"Na1": "6 O (2 at 2.32 and 4 at 2.37 Å) [NaO₆ octahedron, angles 79 to 101°]", "Na2": "6 O (2 at 2.34, 2 at 2.35 and 2 at 2.37 Å) [NaO₆ octahedron, angles 79 to 102°]", "Ga": "6 O at 2.02 Å [GaO₆ octahedron, angles 83 to 95°]", "Rh": "6 O at 2.07 Å [RhO₆ octahedron, angles 83 to 97°]", "O1": "2 Ga at 2.02 Å, 1 Rh at 2.07 Å and 3 Na (1 at 2.32 and 2 at 2.35 Å)", "O2": "2 Ga at 2.02 Å, 1 Rh at 2.07 Å and 3 Na (1 at 2.34 and 2 at 2.37 Å)"}, "shortest_distances_of_other_pairs_Å": {"Na–Na": 2.96, "Ga–Rh": 3.02, "Ga–Ga": 3.02, "Na–Rh": 3.14, "Na–Ga": 3.16}, "lowest_mixture_of_other_formulas": [{"formula": "NaGaO2", "space_group": "Pna2_1", "share_of_atoms": 0.5, "formation_energy_eV_per_atom": -2.06, "structure_is_from": "the Materials Project"}, {"formula": "Na3GaRh2O6", "space_group": "C2/m", "share_of_atoms": 0.5, "formation_energy_eV_per_atom": -1.593, "structure_is_from": "Alexandria"}], "energy_above_that_mixture_meV_per_atom": 0}, "notes_on_the_results": {"notes": ["Through its 6 O, each Na shares edges with 6 Na, 4 Ga and 2 Rh, and corners with 4 Ga and 2 Rh. Through its 6 O, Ga shares edges with 6 Na, 3 Ga and 3 Rh, and corners with 6 Na. Through its 6 O, Rh shares edges with 6 Na and 6 Ga, and corners with 6 Na.", "The relaxed crystal is itself among the listed phases, one from Alexandria.", "No moments survive from a start with parallel spins.", "The band gap is indirect, from the zone-boundary point k = (0, 1, 0.5) to a point near k = (0.4, 0.02, −0.39). The least direct gap lies at the zone-boundary point k = (0, 1, 0.5). Here k is in the reciprocal axes of the conventional cell."]}, "run_times": {"relaxation_and_ground_state": ["The learned potential PET-MAD, first guess at the structure, which DFT may not use (12 atoms): 9 s on 4 vCPUs (AMD EPYC).", "r²SCAN single point, 2 runs (12 atoms): 17 s (84 k-points, spin-polarised) and 20 s (288 k-points) on 4 vCPUs (Intel Xeon).", "r²SCAN relaxation (12 atoms, 84 k-points, 5 steps): 19 s on 4 vCPUs (Intel Xeon).", "r²SCAN single point with band energies (12 atoms, 84 k-points, bands at 151 k-points): 12 s on 16 vCPUs (Intel Xeon).", "r²SCAN single point with band energies, 2 runs (12 atoms, 84 k-points): 13 s (bands at 27 k-points) and 27 s (bands at 75 k-points) on 4 vCPUs (Intel Xeon).", "Together these used 10 vCPU-minutes."]}}